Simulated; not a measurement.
{"formula": "CaPtP2", "space_group": "P2/m", "property": "relaxed structure and formation energy", "method": {"name": "r²SCAN", "program": "our DFT code", "known_error": "On compounds other than oxides and halides in our tests, it missed measured formation enthalpies by 0.06 eV per atom and volumes by 1.6% on average. Its competing phases and elements may have used any of our builds. Put on one zero, their energies agreed within 0.13 meV per atom in nine of ten, but about one magnetic run in fifty ended in another state."}, "notes": ["A learned potential took the relaxation's first steps, and DFT finished it. No distortion of lower symmetry was looked for, except any that an order of spins or orbitals brings, so the crystal may be unstable against one.", "The values with spin–orbit coupling rest on a further run, with no atom moved. All the others leave it out. In our tests on six compounds, our DFT code and VASP differed by 0.01 eV per atom on average in the coupling's effect on the formation energy.", "The hull is built from a list of measured and predicted phases of these elements, in the same method. Most of those were relaxed by a learned potential and then loosely by DFT, which in a few left the potential's cell as it was.", "In our tests the cohesive energies of 22 transition metals missed by 0.4 eV per atom on average, and a compound carries its elements' errors in proportion.", "The states at the Fermi level are averaged over about 0.1 eV.", "The formation energy is relative to fcc Ca, fcc Pt and black P (measured enthalpies usually start from red P or else from white P, which lies higher).", "Our list of phases has no other structure of this formula, so none was compared."], "values": {"formation_energy_eV_per_atom": -1.018, "energy_above_hull_meV_per_atom": 84, "cohesive_energy_eV_per_atom": 4.65, "band_gap_eV": 0.0, "states_at_fermi_level_per_eV_per_atom": 0.08, "unenhanced_sommerfeld_coefficient_mJ_per_K2_per_mol_of_atoms": 0.19, "density_g_per_cm3": 6.17, "volume_Å3_per_atom": 19.99, "magnetic_order": "none", "formation_energy_with_spin_orbit_eV_per_atom": -1.005, "band_gap_with_spin_orbit_eV": 0.0, "states_at_fermi_level_with_spin_orbit_per_eV_per_atom": 0.08, "dimensions_of_bonding": 3, "is_polar": false, "nearest_neighbours_Å": {"P–P": 2.24, "Pt–P": 2.38, "Ca–P": 2.86}, "neighbours": {"Ca": "4 P at 2.86 Å and 2 Pt at 3.07 Å [4 more P at 3.51 Å]", "Pt": "4 P at 2.38 Å and 2 Ca at 3.07 Å [PtP₄ square, angles 72 to 108°]", "P": "1 P at 2.24 Å, 2 Pt at 2.38 Å and 2 Ca at 2.86 Å"}, "shortest_distances_of_other_pairs_Å": {"Ca–Ca": 3.85, "Pt–Pt": 3.85}, "lowest_mixture_of_other_formulas": [{"formula": "PtP2", "space_group": "Pa-3", "share_of_atoms": 0.375, "formation_energy_eV_per_atom": -0.794, "structure_is_from": "the Materials Project"}, {"formula": "CaPtP", "space_group": "Pmc2_1", "share_of_atoms": 0.375, "formation_energy_eV_per_atom": -1.29, "structure_is_from": "the Materials Project"}, {"formula": "CaP", "space_group": "P-62m", "share_of_atoms": 0.25, "formation_energy_eV_per_atom": -1.283, "structure_is_from": "the Materials Project"}], "energy_above_that_mixture_meV_per_atom": 84}, "structure": {"cell": {"a": 4.534, "b": 3.849, "c": 4.605, "beta": 95.64}, "sites": [["Ca", "1a", 0, 0, 0], ["Pt", "1g", 0.5, 0, 0.5], ["P", "2n", 0.2272, 0.5, 0.619]], "relaxed_in": "r²SCAN", "before_relaxation": {"source": "a calculated one from the Alexandria database", "space_group": "P2/m", "cell": {"a": 4.535, "b": 3.879, "c": 4.638, "beta": 95.19}, "sites": [["Ca", "1a", 0, 0, 0], ["Pt", "1g", 0.5, 0, 0.5], ["P", "2n", 0.2263, 0.5, 0.6198]]}}, "notes_on_the_results": {"notes": ["Through its 4 P, Ca shares edges with 2 Ca and 2 Pt, and corners with 4 Pt. Through its 4 P, Pt shares edges with 2 Ca and 2 Pt, and corners with 4 Ca.", "No moments survive from a start with parallel spins.", "Its electrons could fill whole bands, but these overlap the next by at least 0.98 eV."]}, "run_times": {"relaxation_and_ground_state": ["The learned potential PET-MAD, first guess at the structure, which DFT may not use (4 atoms): 11 s on 4 vCPUs (AMD EPYC).", "Our DFT code, r²SCAN single point, 3 runs (4 atoms): from 7 s (420 k-points, light settings) to 10 s (420 k-points, spin-polarised, light settings) on 4 vCPUs (AMD EPYC), summing to 25 s.", "Our DFT code, r²SCAN relaxation (4 atoms, 448 k-points, 6 steps): 19 s on 4 vCPUs (AMD EPYC).", "Our DFT code, r²SCAN relaxation (4 atoms, 2,662 k-points, 6 steps): 23 s on 16 vCPUs (AMD EPYC).", "Our DFT code, r²SCAN single point with band energies (4 atoms, 540 k-points, bands at 725 k-points): 6 s on 16 vCPUs (AMD EPYC).", "Our DFT code, r²SCAN single point with density of states (4 atoms, 1,800 k-points): 10 s on 16 vCPUs (AMD EPYC).", "Our DFT code, r²SCAN+SOC single point with density of states (4 atoms, 1,800 k-points): 24 s on 16 vCPUs (AMD EPYC).", "Together these used 20 vCPU-minutes."]}}